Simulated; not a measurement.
{"formula": "PbO2", "space_group": "Pnma", "property": "lattice thermal conductivity", "of": {"temperature_K": 600}, "method": {"name": "the phonons' Boltzmann equation with three-phonon, four-phonon and isotope scattering but none by electrons, and wave-like tunnelling between branches, on forces from r²SCAN", "program": "The DFT code, phono3py 4.13 and FourPhonon 1.3, with our own scripts for the force constants", "known_error": "In our test of r²SCAN near 300 K on 7 crystals with such strongly damped phonons, it was typically a factor of 1.4 from the measured value, and mostly too low. None of those was a metal or a magnet, or held hydrogen."}, "notes": ["The conductivity is a mean over directions, for the perfect lattice as it is at 0 K, whether or not that survives to this temperature.", "The force constants were fitted to the forces in 118 randomly displaced supercells, without the long-range forces of Born charges, which need a gap.", "In r²SCAN the crystal has no gap, or one of under 0.1 eV. Heat that electrons carry, which is most of a good metal's, is left out, and so is their scattering of phonons. In our test, InAs, InSb and black phosphorus, whose calculated gaps are under 0.1 eV, came within 13% of their measured conductivities. Cu, TiC and θ-TaN came within 15% of the lattice's part in published calculations that have that scattering, but W was 4 times as high. Al was about 2 to 3.5 times as high as published even without it. TiN, HfN, TaC and NbC, which were checked for their high values, were 4 to 9 times as high as published lattice parts.", "The strongest bonds set the cubic forces' share, which says little of a loosely held atom.", "The carriers' medians are weighted by the heat that each mode carries, and that of the free path needn't be the product of the other two. These medians follow whichever modes still carry the heat, so more scattering can raise them.", "Branches are counted from the lowest at each wavevector.", "The phonons' mesh has 819 wavevectors, and a listed mode's share of the heat is that of all its equivalent wavevectors together. The modes nearest Γ also stand for the longer waves that the mesh misses, so their shares, and those of the lowest frequencies, depend on the mesh.", "Tunnelling between branches is in the conductivity, and is left out of the shares of the heat and of the medians.", "The grains' walls are taken to scatter every phonon. The values by axis within one grain have the bulk crystal's tunnelling.", "The heat capacity and the diffusivity too are the vibrations' alone.", "The supercells' electrons are smeared by 0.2 eV, which weakens any anomaly that comes from the Fermi surface.", "Wavevectors q are in the reciprocal axes of the conventional cell.", "The vibrations are calculated without spin–orbit coupling, which can shift them with such heavy atoms."], "caution": "Some of these results are doubtful; see the notes after them.", "values": {"conductivity_W_per_m_K": 2.8, "conductivity_by_axis_W_per_m_K": {"a": 2.2, "b": 3.3, "c": 3.0}, "isotopically_pure_conductivity_W_per_m_K": 2.8, "conductivity_in_100_nm_grains_W_per_m_K": 2.4, "conductivity_by_axis_within_one_100_nm_grain_W_per_m_K": {"a": 1.9, "b": 2.9, "c": 2.5}, "frequency_below_which_heat_is_carried_in_100_nm_grains_cm-1": {"50%": 68, "90%": 342}, "percent_of_heat_by_the_lowest_three_branches_in_100_nm_grains": 53, "lattice_thermal_diffusivity_mm2_per_s": 0.96, "isochoric_heat_capacity_MJ_per_m3_K": 2.94, "heat_carriers": {"median_free_path_nm": 7.5, "median_speed_km_per_s": 2.2, "median_lifetime_ps": 3.6, "percent_of_heat_capacity_that_carries_half_the_heat": 1.8}, "frequency_below_which_heat_is_carried_cm-1": {"50%": 57, "90%": 324}, "percent_of_heat_by_frequency_cm-1": {"0 to 50": 45, "50 to 100": 28, "100 to 150": 9, "150 to 200": 1, "200 to 250": 1, "250 to 300": 3, "300 to 350": 5, "350 to 400": 3, "over 400": 4}, "percent_of_heat_by_branch": {"1": 17, "2": 26, "3": 18, "4": 6, "5": 4, "6": 2, "7 to 36": 27}, "modes_that_carry_the_most_heat": [{"branch": 3, "at": "q = (0, 0, 1/9)", "equivalent_wavevectors": 2, "frequency_cm-1": 29, "speed_km_per_s": 4.2, "lifetime_ps": 36, "percent_of_heat": 3.3}, {"branch": 2, "at": "q = (1/7, 1/13, 1/9)", "equivalent_wavevectors": 8, "frequency_cm-1": 30, "speed_km_per_s": 2.7, "lifetime_ps": 23, "percent_of_heat": 2.7}, {"branch": 2, "at": "q = (0, 1/13, 1/9)", "equivalent_wavevectors": 4, "frequency_cm-1": 26, "speed_km_per_s": 2.6, "lifetime_ps": 34, "percent_of_heat": 2.2}, {"branch": 2, "at": "q = (1/7, 0, 0)", "equivalent_wavevectors": 2, "frequency_cm-1": 17, "speed_km_per_s": 2.8, "lifetime_ps": 61, "percent_of_heat": 2.1}, {"branch": 3, "at": "q = (0, 1/13, 0)", "equivalent_wavevectors": 2, "frequency_cm-1": 32, "speed_km_per_s": 4.3, "lifetime_ps": 17, "percent_of_heat": 1.9}, {"branch": 2, "at": "q = (0, 1/13, 0)", "equivalent_wavevectors": 2, "frequency_cm-1": 20, "speed_km_per_s": 2.7, "lifetime_ps": 41, "percent_of_heat": 1.8}, {"branch": 3, "at": "q = (1/7, 1/13, 1/9)", "equivalent_wavevectors": 8, "frequency_cm-1": 46, "speed_km_per_s": 3.7, "lifetime_ps": 6.4, "percent_of_heat": 1.4}, {"branch": 3, "at": "q = (1/7, 1/13, 0)", "equivalent_wavevectors": 4, "frequency_cm-1": 42, "speed_km_per_s": 4.0, "lifetime_ps": 9.6, "percent_of_heat": 1.4}], "heat_capacity_weighted_anharmonic_linewidth_percent_of_frequency": 7.5, "cubic_forces_at_classical_thermal_displacements_percent_of_harmonic": 23, "four_phonon_percent_of_heat_carrying_phonons_scattering": 10, "tunnelling_percent_of_conductivity": 21}, "structure": {"cell": {"a": 8.089, "b": 3.512, "c": 5.632}, "sites": [["Pb", "4c", 0.1642, 0.25, 0.1501], ["O", "4c", 0.3641, 0.25, 0.8819], ["O", "4c", 0.39, 0.25, 0.3957]], "relaxed_in": "r²SCAN", "starting_structure": "a calculated one from the Materials Project"}, "ground_state": {"method": "r²SCAN", "program": "dft", "energy_above_hull_meV_per_atom": 65, "magnetic_order": "none"}, "notes_on_the_results": {"notes": ["The conductivity would be 9% higher without four-phonon scattering, and unchanged in the relaxation-time approximation.", "Our own correction for the longest sound waves, which phono3py's mesh samples poorly, gives 8% of the conductivity.", "Tunnelling isn't calculated again for the mean values without four-phonon scattering, with one isotope of each element and in grains, but is held at 0.58 W/(m K).", "By the fitted force constants, the lowest optical mode at Γ is 53 cm⁻¹, moving the atoms mostly along c, with 92% of its kinetic energy on Pb; and the lowest mode of the waves that double the cell, at q = (1/2, 0, 0), is 34 cm⁻¹, moving the atoms mostly along c, with 87% of its kinetic energy on Pb and 13% on O. Under 40 cm⁻¹ the fit can be off by tens of cm⁻¹, and can hide a weak instability.", "At 600 K its phonons are strongly damped. Heat then also shifts their frequencies, which is left out, and can change the value by a third or more.", "A separate calculation of its harmonic spectrum, by frozen waves, found no imaginary mode at its own wavevectors.", "The remaining notes are on the crystal's structure and ground state.", "The crystal lies 65 meV per atom above another structure of this formula, a measured one (COD 9014175) in space group P4_2/mnm.", "The ground state's bands, in r²SCAN, touch or overlap only slightly, and that functional can close a real gap."]}, "run_times": {"this_property": ["Drawing of randomly displaced supercells: 3 s on 4 vCPUs (AMD EPYC).", "r²SCAN single point, 122 runs: from 11 s (36 atoms, 36 k-points) to 90 s (60 atoms, 4×4×4 k-mesh) on 16 vCPUs, summing to 55 min.", "phono3py and FourPhonon, phonon Boltzmann transport with three-phonon scattering and randomly sampled four-phonon processes, after a fit of force constants to given forces (12 atoms, 819 three-phonon q-points): 5.1 min on 16 vCPUs (AMD EPYC).", "Together these used 16 vCPU-hours."]}}